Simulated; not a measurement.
{"formula": "Zn2SiSe4", "space_group": "I-42m", "property": "relaxed structure and formation energy", "method": {"name": "r²SCAN", "program": "dft", "known_error": "On compounds other than oxides and halides in our tests, it missed measured formation enthalpies by 0.06 eV per atom and volumes by 1.6% on average. Its competing phases and elements may have used any of our builds. Put on one zero, their energies agreed within 0.13 meV per atom in nine of ten, but about one magnetic run in fifty ended in another state."}, "notes": ["A learned potential took the relaxation's first steps, and DFT finished it. No distortion of lower symmetry was looked for, except any that an order of spins or orbitals brings, so the crystal may be unstable against one.", "The hull is built from a list of measured and predicted phases of these elements, in the same method. Most of those were relaxed by a learned potential and then loosely by DFT, which in a few left the potential's cell as it was.", "The formation energy is relative to hcp Zn, diamond Si and trigonal Se.", "The gap in r²SCAN is typically 20 to 30% too narrow, by our tests."], "values": {"formation_energy_eV_per_atom": -0.699, "energy_above_hull_meV_per_atom": 12, "cohesive_energy_eV_per_atom": 3.23, "band_gap_eV": 2.58, "gap_is_direct": false, "least_direct_gap_eV": 2.74, "density_g_per_cm3": 4.69, "volume_Å3_per_atom": 23.99, "magnetic_order": "none", "dimensions_of_bonding": 3, "is_polar": false, "nearest_neighbours_Å": {"Si–Se": 2.28, "Zn–Se": 2.46}, "neighbours": {"Zn": "4 Se at 2.46 Å [ZnSe₄ tetrahedron]", "Si": "4 Se at 2.28 Å [SiSe₄ tetrahedron, angles 105 to 119°]", "Se": "1 Si at 2.28 Å and 2 Zn at 2.46 Å"}, "shortest_distances_of_other_pairs_Å": {"Zn–Si": 3.84}, "lowest_mixture_of_other_formulas": [{"formula": "ZnSe", "space_group": "F-43m", "share_of_atoms": 0.571, "formation_energy_eV_per_atom": -0.851, "structure_is_from": "the Materials Project"}, {"formula": "SiSe2", "space_group": "P2_1/c", "share_of_atoms": 0.429, "formation_energy_eV_per_atom": -0.526, "structure_is_by_analogy": true}], "energy_above_that_mixture_meV_per_atom": 12}, "structure": {"cell": {"a": 5.719, "c": 10.269}, "sites": [["Zn", "4d", 0, 0.5, 0.25], ["Si", "2a", 0, 0, 0], ["Se", "8i", 0.2429, 0.2429, 0.1135]], "relaxed_in": "r²SCAN", "before_relaxation": {"source": "a calculated one, made by putting other elements into a structure from the Materials Project or the Crystallography Open Database and relaxing it with the learned potential PET-OMat", "space_group": "I-42m", "cell": {"a": 5.797, "c": 10.368}, "sites": [["Zn", "4d", 0, 0.5, 0.25], ["Si", "2a", 0, 0, 0], ["Se", "8i", 0.2426, 0.2426, 0.113]]}}, "notes_on_the_results": {"notes": ["Through its 4 Se, Zn shares corners with 4 Zn (Zn–Se–Zn 111°) and 4 Si. Through its 4 Se, Si shares corners with 8 Zn.", "The SiSe₂ in the mixture lies 9 meV per atom below a measured form, which is in space group Ibam (COD 2107125).", "Learned potentials relaxed some other structures of this formula and put them higher, and DFT didn't calculate them. The nearest is in space group Pnma, and is estimated to lie about 140 meV per atom higher.", "The relaxed crystal is itself among the listed phases, one built by analogy.", "No moments survive from a start with parallel spins.", "The band gap is indirect, from the zone-boundary point k = (0.5, 0.5, 0) to Γ. The least direct gap lies at Γ. Here k is in the reciprocal axes of the conventional cell."]}, "run_times": {"relaxation_and_ground_state": ["r²SCAN single point, 2 runs (7 atoms): 6 s (245 k-points) and 9 s (75 k-points, spin-polarised) on 4 vCPUs.", "r²SCAN relaxation (7 atoms, 75 k-points, 5 steps): 13 s on 4 vCPUs (Intel Xeon).", "r²SCAN single point with band energies, 2 runs (7 atoms, 75 k-points): 9 s (bands at 14 k-points) and 15 s (bands at 60 k-points) on 4 vCPUs (AMD EPYC).", "Together these used 3.5 vCPU-minutes."]}}